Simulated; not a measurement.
{"formula": "Sc3Hf2Co2", "space_group": "C2/m", "property": "altermagnetism and spin splitting", "method": {"name": "r²SCAN", "program": "dft", "known_error": "Its classing of a given order agreed with a second analysis for all 137 antiferromagnets in our tests, so it is as sure as the calculated order and structure."}, "notes": ["The values leave out spin–orbit coupling.", "The remaining notes are on the crystal's structure and ground state.", "r²SCAN puts the magnetic metals Cr, Fe and Co too low in energy beside many of their compounds, so one that has been made can seem unstable, most of all where that element is among its competing phases.", "r²SCAN can give a metal moments that are too large, or that the real one lacks, and can choose the wrong order."], "structure": {"cell": {"a": 11.067, "b": 3.223, "c": 8.36, "beta": 115.56}, "sites": [["Sc", "2a", 0, 0, 0], ["Sc", "4i", 0.1156, 0, 0.4353], ["Hf", "4i", 0.3338, 0, 0.1811], ["Co", "4i", 0.3187, 0, 0.7643]], "relaxed_in": "r²SCAN", "starting_structure": "a calculated one from the Alexandria database"}, "values": {"is_altermagnet": false, "largest_spin_moment_within_a_sphere_μB": 0.76}, "ground_state": {"method": "r²SCAN", "program": "dft", "energy_above_hull_meV_per_atom": 105, "magnetic_order": "antiferromagnetic"}, "notes_on_the_results": {"notes": ["In the calculated order, spins are parallel out to 4.24 Å, and opposed in all of the Co–Co pairs at 4.32 Å and in none at 5.06 Å. The real crystal's pattern can be another.", "It isn't an altermagnet, since a translation takes one spin's atoms to the other's, which makes the two spins' bands the same at every k-point. None of the orders that were searched is one."]}}